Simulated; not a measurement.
{"material": "A free film of rutile (P4₂/mnm) TiO2 with (001) faces, 10 layers of cations thick, in a 2×2 cell, at its crystal's own lattice, with 4 × (O replaced by 2 F) on each face of the cell", "series": ["A free film of rutile (P4₂/mnm) TiO2 with (001) faces, 10 layers of cations thick, in a 2×2 cell, at its crystal's own lattice, with both faces ended alike. What changes is the ending.", "A free film of rutile (P4₂/mnm) TiO2 with (001) faces, 10 layers of cations thick, in a 2×2 cell, at its crystal's own lattice, with n × (O replaced by 2 F) on each face of the cell. What changes is the number n."], "method": "Plane-wave PAW DFT in VASP 6.6.1, with static nuclei and a 600 eV cutoff, on a neutral periodic film of Ti40O72F16 with 14 Å of vacuum and a dipole correction. It was cut from the crystal's r²SCAN+rVV10 structure (indexed on a cell of 4.584, 4.584 and 2.951 Å at 90.0°, 90.0° and 90.0°), with a face of 9.168 × 9.168 Å at 90.0°. Energies are on a 1×1 k-mesh that is shifted off Γ. Levels are on a 2×2 one with Γ, which can miss a band's edge, and so are HSE06's energies, as differences from r²SCAN+rVV10's. One-shot HSE06 is HSE06's energy and levels on r²SCAN+rVV10's orbitals, without self-consistency. There is no vibrational energy, substrate or electrode. The learned potential PET-MAD, with an electrostatic term of ours, relaxed 898 arrangements of a face on 1 cut of the crystal, with the inside held, and then 48 whole films. With its steps, r²SCAN+rVV10 relaxed 4 structures, and this is the lowest that keeps the phase. The others ended +0.04, +0.07 and +0.08 eV from it. No larger cell was searched, and no other phase unless the film fell into it. Its cations were cut only as they can be in the face's smallest cell. Every atom was free, with no symmetry. The other functionals' values are single points on that structure and on its crystal's. By our own marks, a film keeps its phase if at most a twentieth of its middle layers' bonds break, as few are new, and as vectors they lie within 0.35 Å of the crystal's on average. A bond that moves by over 1.2 Å counts as broken.", "known_errors": ["We have no measured energy for this sort of ending.", "The crystals' ionisation energies in HSE06, one-shot or self-consistent, against 9 from photoemission on oxides and GaN: 7% off on average (our mark is 10%), and 3 are too large in size; the changes between them are 71% off (mark 50%), and 24 of 27 go the right way. This missed our marks.", "A search with twice the effort, from another seed, found a lower form, by over 0.02 J/m², in 3 of 34 films with an ending or moved ions that keep their phase. The largest gain was 0.09 J/m², or 8% of their mean surface energy.", "The records give the forms so found, but a film with no such start may have missed as much.", "In PBEsol, Quantum ESPRESSO's energies for each area differ from VASP's by 1.1% on average, in 82 of our bare films.", "On average over the 83 of our bare TiO2 films that had both, one-shot HSE06 differs from self-consistent HSE06 by 1.2% in the energy for each area, -0.04 eV (-0.4%) in the ionisation energy and +0.40 eV (+10.1%) in the gap.", "All these functionals put the anatase, brookite and α-PbO₂-type crystals under rutile, but calorimetry has the first two 27 and 7 meV per cation over it (Ranade et al., 2002), so comparisons of TiO2's phases are biased against rutile."], "thickness_at_the_crystal's_density_nm": 1.48, "r²SCAN+rVV10_phase": "Of the 144 bonds that its middle has as cut, it has broken 0, and it has made 0 new. As vectors they lie 0.10 Å from the crystal's. The coordination there is 5.9. So it keeps its phase.", "energies": {"about": "The film's energy over that of its crystal and the gases, for the area of its two faces, so it's their mean. The cell takes up 16 HF and gives off 8 H2O, as free molecules at 0 K.", "surface_energy_J_per_m2": {"r²SCAN+rVV10": -0.027, "r²SCAN": -0.211, "PBEsol": -0.17, "LDA": -0.099, "one-shot HSE06": -0.241}, "the_compound's_usual_phase": "rutile (P4₂/mnm)", "the_film's_energy_over_that_phase's_crystal_and_the_gases_meV_per_cation": {"r²SCAN+rVV10": -7.1, "r²SCAN": -55.5, "PBEsol": -44.6, "LDA": -26.0, "one-shot HSE06": -63.2}, "coverage": "4.76 × (O replaced by 2 F) per nm²", "energy_of_the_change_from_the_bare_film_eV": {"for": "each (O replaced by 2 F)", "r²SCAN+rVV10": -2.225, "r²SCAN": -2.159, "PBEsol": -1.944, "LDA": -2.213, "one-shot HSE06": -2.041, "methods_agree_on_the_sign": "yes"}}, "r²SCAN+rVV10_stress": {"about": "The film's stress beyond its crystal's, as the mean of its two faces. It's positive where a face would shrink, and x is along the cell's first axis.", "surface_stress_N_per_m": {"xx": -1.46, "yy": -0.99, "xy": 0.07}}, "levels_eV": {"the_top's_vacuum_over_the_bottom's": {"r²SCAN+rVV10": -0.02, "r²SCAN": -0.02, "PBEsol": -0.02, "LDA": -0.02}, "about_the_edges": "Against the vacuum beside each face. The film's own edges are its last filled and first empty levels, wherever in the film they lie. The crystal's edges are those of the bulk, placed by the mean potential at the middle layers' cations, so they leave out surface states and confinement.", "the_film's_own_edges": {"r²SCAN+rVV10": {"top": {"ionisation_energy": 8.74, "electron_affinity": 6.24}, "bottom": {"ionisation_energy": 8.75, "electron_affinity": 6.25}, "gap": 2.5}, "one-shot HSE06": {"top": {"ionisation_energy": 9.43, "electron_affinity": 5.34}, "bottom": {"ionisation_energy": 9.45, "electron_affinity": 5.36}, "gap": 4.09}}, "the_crystal's_edges": {"r²SCAN+rVV10": {"top": {"ionisation_energy": 8.63, "electron_affinity": 6.41}, "bottom": {"ionisation_energy": 8.64, "electron_affinity": 6.43}, "gap": 2.22}, "one-shot HSE06": {"top": {"ionisation_energy": 9.31, "electron_affinity": 5.49}, "bottom": {"ionisation_energy": 9.32, "electron_affinity": 5.51}, "gap": 3.82}}, "change_in_the_crystal's_ionisation_energy_from_the_bare_film_as_the_faces'_mean": {"r²SCAN+rVV10": 2.67, "one-shot HSE06": 2.68, "methods_agree_on_the_sign": "yes"}}, "r²SCAN+rVV10_structure": {"about": "Coordinations are Hoppe's effective ones, with their weighted bond lengths. An anion's charge is Bader's, with its hydrogens'. A face's anions are those down to 1.2 Å under its outer layer of cations.", "space_group_within_0.05_A": "P2", "its_cut_leaves_two_like_faces": true, "the_crystal": {"coordination": 6.0, "bond_A": 1.954, "bader_charge_e": 2.37, "anions": ["16 O on 3 cations at 1.95 Å, -1.18 e"]}, "layers_of_cations_from_the_top": {"coordination": [4.5, 5.5, 5.6, 5.9, 5.9, 5.9, 5.8, 5.6, 5.5, 4.5], "bond_A": [1.841, 1.918, 1.941, 1.949, 1.951, 1.95, 1.947, 1.942, 1.918, 1.841], "bader_charge_e": [2.35, 2.37, 2.35, 2.36, 2.36, 2.36, 2.36, 2.35, 2.37, 2.35]}, "spacings_between_them_A": [1.28, 1.653, 1.331, 1.616, 1.341, 1.617, 1.331, 1.652, 1.28], "their_changes_from_the_crystal's_percent": [-13.2, 12.1, -9.8, 9.5, -9.1, 9.6, -9.8, 12.0, -13.2], "each_face's_anions_and_any_foreign_ones_inside": {"top": ["4 F on 1 cation at 1.76 Å, -0.60 e", "4 F on 2 cations at 1.98 Å, -0.73 e", "4 O on 2 cations at 1.81 Å, -1.05 e"], "bottom": ["4 F on 1 cation at 1.76 Å, -0.60 e", "4 F on 2 cations at 1.98 Å, -0.73 e", "4 O on 2 cations at 1.81 Å, -1.05 e"]}, "cell_A": [[9.168, 0.0, 0.0], [0.0, 9.168, 0.0], [0.0, 0.0, 30.4]], "fractional_positions": {"F": "0.7042 0.6831 0.7696; 0.2041 0.1829 0.7695; 0.3008 0.8211 0.7692; 0.8009 0.3212 0.7692; 0.5956 0.3875 0.7154; 0.0956 0.8875 0.7154; 0.4065 0.1135 0.7153; 0.9065 0.6134 0.7153; 0.6567 0.6380 0.2844; 0.1567 0.1380 0.2844; 0.3456 0.8630 0.2843; 0.8456 0.3630 0.2843; 0.0500 0.4308 0.2305; 0.5499 0.9309 0.2305; 0.4527 0.5697 0.2304; 0.9527 0.0697 0.2304", "O": "0.8943 0.0994 0.7165; 0.3943 0.5994 0.7165; 0.1077 0.4019 0.7164; 0.6077 0.9019 0.7164; 0.6504 0.6439 0.6705; 0.1504 0.1439 0.6705; 0.3518 0.8572 0.6704; 0.8518 0.3572 0.6704; 0.8478 0.8439 0.6700; 0.3478 0.3439 0.6700; 0.1544 0.6574 0.6700; 0.6544 0.1574 0.6700; 0.4013 0.5977 0.6224; 0.9013 0.0977 0.6224; 0.1010 0.4035 0.6223; 0.6010 0.9035 0.6223; 0.0977 0.9024 0.6205; 0.5977 0.4024 0.6205; 0.9045 0.5988 0.6205; 0.4045 0.0988 0.6205; 0.1517 0.1539 0.5728; 0.6517 0.6539 0.5728; 0.3506 0.8472 0.5728; 0.8506 0.3472 0.5728; 0.8482 0.8487 0.5727; 0.3482 0.3487 0.5727; 0.1541 0.6524 0.5726; 0.6541 0.1524 0.5726; 0.5997 0.4029 0.5245; 0.0997 0.9029 0.5245; 0.9026 0.5982 0.5245; 0.4026 0.0982 0.5245; 0.0992 0.4029 0.5241; 0.5992 0.9029 0.5241; 0.4032 0.5981 0.5241; 0.9032 0.0981 0.5241; 0.3495 0.3480 0.4757; 0.8495 0.8480 0.4757; 0.1529 0.6531 0.4757; 0.6529 0.1531 0.4757; 0.6530 0.6528 0.4754; 0.1530 0.1528 0.4754; 0.3494 0.8482 0.4753; 0.8494 0.3482 0.4753; 0.4038 0.0987 0.4272; 0.9038 0.5987 0.4272; 0.0985 0.9023 0.4272; 0.5985 0.4023 0.4272; 0.1002 0.4039 0.4269; 0.6002 0.9039 0.4269; 0.4021 0.5970 0.4269; 0.9021 0.0970 0.4269; 0.6546 0.6520 0.3793; 0.1546 0.1520 0.3793; 0.3478 0.8490 0.3792; 0.8478 0.3490 0.3792; 0.8511 0.8475 0.3776; 0.3511 0.3475 0.3776; 0.6512 0.1535 0.3776; 0.1512 0.6535 0.3776; 0.5981 0.4075 0.3297; 0.0981 0.9075 0.3297; 0.4042 0.0935 0.3297; 0.9042 0.5935 0.3297; 0.6019 0.8936 0.3294; 0.1019 0.3936 0.3294; 0.4004 0.6074 0.3294; 0.9004 0.1074 0.3294; 0.8579 0.8495 0.2835; 0.3579 0.3495 0.2835; 0.6444 0.1514 0.2835; 0.1444 0.6514 0.2835", "Ti": "0.2304 0.2448 0.7154; 0.7304 0.7448 0.7154; 0.2722 0.7570 0.7154; 0.7722 0.2571 0.7154; 0.9833 0.0018 0.6733; 0.4833 0.5018 0.6733; 0.0190 0.4998 0.6733; 0.5190 0.9998 0.6733; 0.2620 0.2460 0.6189; 0.7620 0.7460 0.6189; 0.2401 0.7552 0.6189; 0.7401 0.2552 0.6189; 0.9999 0.0063 0.5751; 0.4999 0.5063 0.5751; 0.5023 0.9947 0.5751; 0.0023 0.4947 0.5751; 0.2528 0.7510 0.5220; 0.7528 0.2510 0.5220; 0.7495 0.7500 0.5220; 0.2495 0.2500 0.5220; 0.9988 0.5039 0.4779; 0.4988 0.0039 0.4779; 0.0037 0.9970 0.4779; 0.5037 0.4970 0.4779; 0.7483 0.7571 0.4247; 0.2483 0.2571 0.4247; 0.2542 0.7439 0.4247; 0.7542 0.2439 0.4247; 0.9908 0.4976 0.3809; 0.4908 0.9976 0.3809; 0.0116 0.0034 0.3809; 0.5116 0.5034 0.3809; 0.7691 0.7515 0.3265; 0.2691 0.2515 0.3265; 0.2332 0.7493 0.3265; 0.7332 0.2493 0.3265; 0.9803 0.0071 0.2844; 0.5220 0.9938 0.2844; 0.4803 0.5071 0.2844; 0.0220 0.4938 0.2844"}}, "run_times": ["a search of the faces with the learned potential PET-MAD, 5 runs (30 to 128 atoms): 91 to 1,342 s each on 16 vCPUs (AMD EPYC, Intel Xeon).", "relaxations with the learned potential PET-MAD (128 atoms): 56 s on 8 vCPUs (AMD EPYC).", "a film's PBEsol single point in Quantum ESPRESSO (30 atoms): 217 s on 16 vCPUs (AMD EPYC).", "a crystal's PBEsol single point in Quantum ESPRESSO (6 atoms): 32 s on 8 vCPUs (AMD EPYC)."]}